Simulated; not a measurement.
{"formula": "TaNbNi4Ir2", "space_group": "Amm2", "property": "orbital make-up of the electronic states", "method": {"name": "r²SCAN, with Löwdin's projections of the states", "program": "our DFT code", "known_error": "In our tests on 61 crystals, our DFT code and VASP agreed within 0.05 eV on a centre and 1 point on a share nine times in ten, but another choice of orbitals often changes a share by 10 to 60% of itself, and typically moves a centre by 0.1 eV, or by 0.3 for an early metal's d and 0.7 for a metal's p."}, "notes": ["Our DFT code projects the states on free atoms' orbitals, made orthogonal by Löwdin's method, and our own script averages over energy, so counts and shares are approximate.", "A shell's centre is the mean energy of the middle 80% of its filled states, over all its element's atoms, and its marks are the means around their 10% and 90% points. Its count includes its share of the bonds, so a formally empty shell has one too.", "Energies are from the Fermi level, and states are counted down to −12 eV, or −17 for Ta 5d and Nb 4d. A shell may have gaps between its marks, so its centre is a mean and needn't be a level. Weight in a distant band can pull a mark far out, and the centre too.", "Densities of states are of both spins, and are converged to about 5%, except beside narrow peaks and in dips. Those at the Fermi level are averaged over about 0.1 eV, so beside a steep edge they take in its tail.", "The rest of the states lies in shells that aren't named, such as most elements' outer s, or in no orbital, as between the atoms. Most metals' empty p shells aren't projected on, so their neighbours' counts and shares take in part of that weight.", "These states are calculated without spin–orbit coupling, which would split Ir 5d and Ta 5d."], "values": {"filled_shells": {"Ta 5d": {"electrons_per_atom": 4.0, "centre_eV": -3.68, "lower_mark_eV": -6.1, "upper_mark_eV": -1.3}, "Nb 4d": {"electrons_per_atom": 4.3, "centre_eV": -3.47, "lower_mark_eV": -6.0, "upper_mark_eV": -1.2}, "Ni 3d": {"electrons_per_atom": 8.8, "centre_eV": -2.22, "lower_mark_eV": -4.1, "upper_mark_eV": -0.9}, "Ir 5d": {"electrons_per_atom": 7.9, "centre_eV": -3.87, "lower_mark_eV": -6.0, "upper_mark_eV": -1.2}}, "states_at_the_fermi_level_per_eV_per_atom": 0.32, "mean_states_per_eV_per_atom_in_ranges_from_the_fermi_level": {"−1.5 to 0 eV": 1.06, "−0.3 to 0 eV": 0.25, "0 to 0.3 eV": 0.58, "0 to 1.5 eV": 0.66}, "shares_at_the_fermi_level_percent": {"Ni 3d": 48, "Ir 5d": 17, "Nb 4d": 12, "Ta 5d": 9, "the rest": 15}, "states_at_the_fermi_level_per_eV_per_atom_of_its_element": {"Ta 5d": 0.22, "Nb 4d": 0.3, "Ni 3d": 0.31, "Ir 5d": 0.21}}, "structure": {"cell": {"a": 4.263, "b": 5.408, "c": 9.107}, "sites": [["Ta", "2a", 0, 0, 0], ["Nb", "2b", 0.5, 0, 0.3288], ["Ni", "2a", 0, 0, 0.4992], ["Ni", "2b", 0.5, 0, 0.8259], ["Ni", "4e", 0.5, 0.2392, 0.5759], ["Ir", "4d", 0, 0.2403, 0.743]], "relaxed_in": "r²SCAN", "starting_structure": "a calculated one, made by putting other elements into a structure from the Materials Project or the Crystallography Open Database and relaxing it with the learned potential PET-OMat"}, "ground_state": {"method": "r²SCAN", "program": "our DFT code", "energy_above_hull_meV_per_atom": 15, "magnetic_order": "none"}, "notes_on_the_results": {"notes": ["Within 1.5 eV of the Fermi level the density of states, per eV and atom and averaged over about 0.1 eV, is highest (2.08) at −1.35 eV. Within 1.5 eV of the Fermi level it is lowest (0.22) at −0.15 eV."]}, "run_times": {"this_property": ["Our DFT code, r²SCAN single point with density of states (8 atoms, 8×8×8 k-mesh, 3,136-point k-mesh for the density of states): 47 s on 16 vCPUs (AMD EPYC)."]}}